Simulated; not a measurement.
{"formula": "InTaF6", "space_group": "R-3m", "property": "orbital make-up of the electronic states", "method": {"name": "r²SCAN, with Löwdin's projections of the states", "program": "our DFT code", "known_error": "In our tests on 61 crystals, our DFT code and VASP agreed within 0.05 eV on a centre and 1 point on a share nine times in ten, but another choice of orbitals often changes a share by 10 to 60% of itself, and typically moves a centre by 0.1 eV, or by 0.3 for an early metal's d and 0.7 for a metal's p."}, "notes": ["Our DFT code projects the states on free atoms' orbitals, made orthogonal by Löwdin's method, and our own script averages over energy, so counts and shares are approximate.", "A shell's centre is the mean energy of the middle 80% of its filled states, over all its element's atoms, and its marks are the means around their 10% and 90% points. Its count includes its share of the bonds, so a formally empty shell has one too.", "What a shell has below the lowest energy that is counted, as in the 2s bands of N, O and F, is left out, so its count can be short.", "Energies are from the valence-band top, and states are counted down to −12 eV, or −17 for In 5s. A shell may have gaps between its marks, so its centre is a mean and needn't be a level. Weight in a distant band can pull a mark far out, and the centre too.", "The shares of the highest filled and the lowest empty state are means over any states that are degenerate with them. Those within 0.3 eV can differ, since a flatter band nearby can outweigh that state.", "The rest of the states lies in shells that aren't named, such as most elements' outer s, or in no orbital, as between the atoms. Most metals' empty p shells aren't projected on, so their neighbours' counts and shares take in part of that weight.", "These states are calculated without spin–orbit coupling, which would split In 5p and Ta 5d.", "The remaining notes are on the crystal's structure and ground state.", "The gap of a halide in r²SCAN is typically 25 to 35% too narrow, by our tests.", "With spin–orbit coupling a gap in r²SCAN is usually too narrow, so it needn't be nearer the real one than the gap without."], "values": {"filled_shells": {"In 5s": {"electrons_per_atom": 1.9, "centre_eV": -0.58, "lower_mark_eV": -3.8, "upper_mark_eV": -0.2}, "In 5p": {"electrons_per_atom": 0.3, "centre_eV": -4.7, "lower_mark_eV": -6.2, "upper_mark_eV": -3.4}, "Ta 5d": {"electrons_per_atom": 2.0, "centre_eV": -5.63, "lower_mark_eV": -6.3, "upper_mark_eV": -5.1}, "F 2p": {"electrons_per_atom": 5.5, "centre_eV": -4.17, "lower_mark_eV": -5.9, "upper_mark_eV": -3.1}}, "shares_within_0.3_eV_of_the_valence_band_top_percent": {"In 5s": 83, "F 2p": 13, "Ta 5d": 1, "the rest": 2}, "shares_within_0.3_eV_of_the_conduction_band_bottom_percent": {"Ta 5d": 72, "F 2p": 21, "In 5p": 3, "the rest": 4}, "shares_of_the_highest_filled_state_percent": {"In 5s": 84, "F 2p": 16, "the rest": 1}, "shares_of_the_lowest_empty_state_percent": {"Ta 5d": 64, "In 5p": 17, "F 2p": 16, "the rest": 4}}, "structure": {"cell": {"a": 7.703, "c": 7.903}, "sites": [["In", "3a", 0, 0, 0], ["Ta", "3b", 0, 0, 0.5], ["F", "18h", 0.1157, 0.8843, 0.6419]], "relaxed_in": "r²SCAN", "starting_structure": "a calculated one from the Alexandria database"}, "ground_state": {"method": "r²SCAN", "program": "our DFT code", "energy_above_hull_meV_per_atom": 6, "magnetic_order": "none"}, "notes_on_the_results": {"notes": ["The remaining notes are on the crystal's structure and ground state.", "The crystal lies 6 meV per atom above another structure of this formula, one built by analogy with a form of InTaCl₆, in space group P1."]}, "run_times": {"this_property": ["Our DFT code, r²SCAN single point with density of states (8 atoms, 5×5×5 k-mesh, 11×11×11 k-mesh for the density of states): 6 s on 16 vCPUs (AMD EPYC)."]}}